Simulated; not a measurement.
{"material": "amorphous SiO₂/largely crystalline HfO₂ with an oxide layer of 75% Dy and 25% Sm", "family": "dipole layers between amorphous silica and largely crystalline hafnia", "design": {"dopant": "Dy", "codopant": "Sm", "share": 25}, "added_cations_1e14_per_cm2": {"Dy": 5.44, "Sm": 1.81}, "method": "Learned potentials made this structure. NEP89 quenched the two films, and PET-MAD relaxed them, and then, with every mass set to 25 u, melted the middle of the stack at 5000 K, held it at 3200 K for 4.5 ps, cooled it to 1400 K in 9 ps and then to 100 K, and relaxed it. r²SCAN in our DFT code at 500 eV (PAW, Γ point, dipole correction) then relaxed it for up to 12 steps, towards 0.12 eV/Å. Atoms tagged 0 stayed where the potentials put them, and those tagged 2 moved as one body. The undoped stacks' and crystalline oxides' values were calculated beforehand in our DFT code, with the same PAW files. A threshold shift is the vacuum step of a blank, which is the same stack with a layer of HfO₂, less this stack's. The learned potential is poor for open 4f shells, so it melted Y in place of Dy, and only the DFT relaxation tells the two apart. There Dy is trivalent, with its 4f electrons held in the core, so their levels are left out of the gap. The learned potential is poor for open 4f shells, so it melted Y in place of Sm, and only the DFT relaxation tells the two apart. There Sm is trivalent, with its 4f electrons held in the core, so their levels are left out of the gap.", "check_against_measurements": "This method missed its check: for six elements, differences between mean shifts were 0.32 V off, where 0.25 was allowed and predicting no change gives 0.44. That supports a large change's direction, and not its size. The other quantities are unchecked. Measured with Dy alone, in other stacks: about −0.25 V from a 1 nm cap, of which an unknown share reached the interface (Van Elshocht et al., Journal of Vacuum Science and Technology B 27, 209, 2009). No measured shift was compared for Sm.", "limits": "There is no silicon channel, gate metal or fixed charge, and the layer was put at the interface by hand. The potentials have no explicit long-range electrostatics. PET-MAD's energies favour large dipoles more than r²SCAN's do, so it probably exaggerates differences between layers. The slab's free faces can set its gap. The melt's height is fixed by an assumed volume for each oxide, which the added thickness mostly repeats.", "note": "This is one small glass. Its step scatters from glass to glass by 0.6 to 1.2 V, depending on the layer, so only the mean of many is a prediction. A state's shares are as our DFT code divides it among the atoms, and another division would give other shares.", "caution": "Some of these results are doubtful; see the notes after them.", "zero_of_the_shifts": "The blank only adds HfO₂ to HfO₂, which should shift nothing, yet its vacuum step lies 0.26 ± 0.05 V from that of the stack with no layer, for an unknown cause. So the zero of these shifts is unsure by about that much, and those from the blank were mostly more negative than the measured ones.", "threshold_shift_of_all_cells_V": {"mean": -0.396, "standard_error": 0.062, "cells": 128, "mean_from_the_stack_with_no_layer": -0.131}, "r2SCAN": {"vacuum_step_hafnia_less_silica_eV": -1.559, "slab_gap_eV": 4.22, "highest_filled_state_shares": {"O": 0.95, "Si": 0.0, "Hf": 0.04, "Dy": 0.01, "Sm": 0.0}, "lowest_empty_state_shares": {"O": 0.46, "Si": 0.01, "Hf": 0.5, "Dy": 0.03, "Sm": 0.0}, "threshold_shift_V": 0.469, "largest_force_left_eV_per_angstrom": 0.104, "dopants": {"Dy": {"effective_coordination_number": 4.91, "oxygen_bond_angstrom": 2.242, "share_of_its_oxygens_on_Si": 0.46, "share_of_its_oxygens_on_Hf": 0.5}, "Sm": {"effective_coordination_number": 5.06, "oxygen_bond_angstrom": 2.292, "share_of_its_oxygens_on_Si": 0.55, "share_of_its_oxygens_on_Hf": 0.36}}, "Si_O_Si_bridges": 40, "oxygens_on_one_Si": 16, "O_O_bonds": 0}, "structure_from_the_learned_potentials": {"cell_angstrom": [10.5, 10.5, 30.0], "elements": "O O O Si O O Si Si O O O O O O Si O O Si Si O O O Si O O Si Si Si Si O O O Si Si O O O O O O O O O Si O Si O O O O O O Si Si Si O Si O Si O Si O O Si O Si Si O O O O O O O Hf Hf O O O Hf O O O Hf O Hf Hf O O O O Hf O Hf O O Hf O Hf O Hf O O Hf O Hf O O O O O O Hf O O O O Hf Hf Hf O O O O O Hf O Hf O O O Hf Hf Hf O O Hf O Hf O O O O O O Dy O O O Dy O Sm O O O Dy Sm Dy O Dy O Dy O O", "tags": "01010100010011000111100111110000001010000111001100110011100000001111001121211112211112222111111121111222212212222111221122211112121121122122112111111111111111111111", "positions_angstrom": [[1.491, 1.993, 9.105], [3.272, 3.179, 10.89], [9.067, 2.102, 5.599], [1.07, 7.294, 15.934], [9.126, 8.83, 7.757], [2.282, 5.097, 12.358], [10.117, 4.784, 8.481], [3.852, 3.66, 6.768], [1.049, 8.034, 7.823], [5.026, 8.522, 10.45], [8.272, 7.332, 5.756], [5.706, 0.946, 8.326], [7.716, 2.227, 9.873], [0.582, 10.087, 9.111], [5.2, 6.271, 7.383], [8.322, 10.027, 5.561], [3.523, 3.583, 8.328], [1.714, 0.527, 9.822], [3.543, 4.141, 12.176], [8.129, 4.195, 15.832], [7.543, 7.777, 11.052], [2.605, 4.09, 5.856], [10.39, 8.672, 8.759], [3.378, 0.837, 9.625], [6.349, 3.353, 13.499], [8.603, 3.293, 10.753], [6.42, 9.003, 11.086], [6.466, 4.701, 12.513], [1.323, 4.971, 6.23], [8.034, 4.657, 5.953], [4.728, 7.453, 6.377], [4.507, 6.543, 8.83], [7.152, 0.854, 9.077], [3.943, 8.838, 6.673], [2.535, 7.489, 10.334], [4.949, 4.838, 6.678], [9.853, 4.488, 10.061], [9.481, 3.463, 7.777], [6.614, 1.457, 5.88], [8.233, 0.871, 7.858], [0.058, 4.29, 5.491], [7.124, 10.145, 10.115], [4.96, 4.912, 11.927], [3.861, 7.877, 9.522], [1.112, 4.947, 7.858], [1.286, 8.006, 6.211], [9.477, 2.543, 11.842], [0.534, 8.494, 14.949], [4.82, 10.1, 6.246], [6.773, 6.34, 7.644], [7.538, 4.355, 11.339], [10.048, 7.857, 10.139], [9.26, 3.594, 6.16], [5.319, 1.043, 6.736], [3.032, 2.475, 9.445], [5.218, 4.135, 15.798], [0.328, 10.091, 15.238], [9.29, 6.03, 7.841], [9.034, 8.709, 6.132], [0.013, 8.662, 5.483], [8.076, 6.075, 6.76], [2.578, 8.879, 5.822], [1.52, 6.485, 5.733], [8.101, 0.973, 6.235], [6.531, 10.434, 20.359], [5.096, 3.086, 14.486], [9.081, 7.919, 11.527], [9.755, 6.707, 12.395], [3.565, 8.89, 8.252], [4.25, 2.17, 6.34], [6.288, 9.506, 12.597], [7.296, 5.821, 18.177], [6.922, 5.456, 23.811], [6.627, 1.919, 17.413], [4.21, 5.693, 23.911], [6.818, 7.846, 17.287], [1.54, 2.56, 18.36], [6.816, 9.77, 16.171], [8.725, 0.551, 18.831], [4.327, 1.79, 23.95], [8.234, 0.342, 23.953], [4.928, 1.613, 15.102], [5.486, 2.447, 19.901], [7.426, 2.034, 19.708], [8.536, 3.246, 18.352], [6.992, 7.384, 23.124], [1.428, 3.649, 22.342], [5.289, 7.406, 24.344], [0.008, 3.574, 23.93], [0.383, 9.571, 19.86], [2.262, 6.833, 20.816], [1.042, 7.52, 19.342], [5.058, 6.985, 16.811], [3.711, 5.284, 16.74], [8.257, 1.455, 21.528], [5.106, 7.286, 20.023], [9.585, 9.164, 23.746], [3.418, 9.484, 21.775], [3.851, 5.738, 20.047], [7.946, 8.038, 19.003], [5.224, 0.483, 16.746], [8.051, 8.142, 24.517], [8.338, 6.266, 21.98], [9.201, 5.193, 23.504], [5.718, 2.04, 22.517], [3.499, 8.3, 17.277], [2.741, 2.2, 22.869], [4.921, 5.48, 22.096], [2.779, 6.333, 18.368], [2.356, 5.106, 23.348], [3.005, 0.082, 24.11], [8.51, 9.097, 22.036], [6.412, 3.962, 22.363], [3.722, 3.331, 13.619], [7.471, 4.122, 20.661], [9.886, 7.526, 20.487], [10.284, 6.853, 23.99], [4.2, 9.02, 23.58], [6.908, 4.056, 17.267], [8.884, 9.43, 20.063], [4.658, 3.741, 24.425], [5.518, 0.101, 24.071], [8.046, 3.38, 23.409], [1.239, 0.539, 14.297], [10.334, 5.77, 18.887], [8.605, 6.006, 19.871], [0.525, 0.139, 16.753], [9.412, 1.885, 23.287], [3.489, 9.908, 16.212], [0.233, 0.436, 23.898], [4.487, 4.473, 18.486], [3.543, 2.587, 19.452], [6.854, 0.2, 22.445], [4.787, 9.189, 20.215], [2.667, 6.938, 15.771], [2.904, 7.434, 23.806], [1.714, 0.304, 22.377], [2.696, 1.089, 20.478], [1.32, 6.911, 22.599], [5.825, 8.854, 22.177], [0.39, 1.89, 21.83], [0.113, 5.191, 21.931], [0.862, 8.88, 22.713], [3.718, 1.424, 17.774], [1.139, 8.08, 17.379], [1.065, 6.189, 11.12], [9.272, 0.017, 14.844], [1.43, 0.367, 11.374], [5.278, 9.259, 18.124], [7.604, 9.145, 14.206], [2.769, 4.072, 20.686], [0.266, 4.157, 17.392], [2.304, 4.074, 16.264], [9.21, 9.281, 12.394], [7.904, 7.438, 15.639], [1.603, 0.356, 18.711], [10.308, 0.728, 12.572], [2.083, 1.926, 15.92], [0.138, 6.0, 15.854], [8.861, 1.371, 16.754], [2.909, 8.979, 19.106], [8.798, 5.78, 14.525], [10.454, 2.591, 15.983], [7.009, 5.919, 13.378]]}, "structure_after_r2SCAN": {"cell_angstrom": [10.5, 10.5, 30.0], "elements": "O O O Si O O Si Si O O O O O O Si O O Si Si O O O Si O O Si Si Si Si O O O Si Si O O O O O O O O O Si O Si O O O O O O Si Si Si O Si O Si O Si O O Si O Si Si O O O O O O O Hf Hf O O O Hf O O O Hf O Hf Hf O O O O Hf O Hf O O Hf O Hf O Hf O O Hf O Hf O O O O O O Hf O O O O Hf Hf Hf O O O O O Hf O Hf O O O Hf Hf Hf O O Hf O Hf O O O O O O Dy O O O Dy O Sm O O O Dy Sm Dy O Dy O Dy O O", "tags": "01010100010011000111100111110000001010000111001100110011100000001111001121211112211112222111111121111222212212222111221122211112121121122122112111111111111111111111", "positions_angstrom": [[1.491, 1.993, 9.105], [3.363, 3.114, 10.859], [9.067, 2.102, 5.599], [1.22, 7.242, 15.735], [9.126, 8.83, 7.757], [2.232, 4.955, 12.319], [10.117, 4.784, 8.481], [3.852, 3.66, 6.768], [1.049, 8.034, 7.823], [5.029, 8.527, 10.44], [8.272, 7.332, 5.756], [5.706, 0.946, 8.326], [7.73, 2.215, 9.886], [0.57, 10.089, 9.109], [5.2, 6.271, 7.383], [8.322, 10.027, 5.561], [3.523, 3.583, 8.328], [1.726, 0.516, 9.789], [3.559, 4.09, 12.141], [8.249, 4.12, 15.698], [7.546, 7.747, 10.979], [2.605, 4.09, 5.856], [10.39, 8.672, 8.759], [3.382, 0.81, 9.549], [6.426, 3.383, 13.288], [8.554, 3.378, 10.717], [6.435, 8.986, 11.061], [6.455, 4.782, 12.375], [1.323, 4.971, 6.23], [8.034, 4.657, 5.953], [4.728, 7.453, 6.377], [4.507, 6.543, 8.83], [7.152, 0.854, 9.077], [3.943, 8.838, 6.673], [2.544, 7.483, 10.336], [4.949, 4.838, 6.678], [9.857, 4.509, 10.055], [9.481, 3.463, 7.777], [6.614, 1.457, 5.88], [8.233, 0.871, 7.858], [0.058, 4.29, 5.491], [7.136, 10.13, 10.092], [4.907, 4.979, 11.909], [3.866, 7.876, 9.52], [1.112, 4.947, 7.858], [1.286, 8.006, 6.211], [9.376, 2.755, 11.92], [0.709, 8.447, 14.754], [4.82, 10.1, 6.246], [6.773, 6.34, 7.644], [7.434, 4.474, 11.108], [10.061, 7.812, 10.096], [9.26, 3.594, 6.16], [5.319, 1.043, 6.736], [3.046, 2.45, 9.418], [5.363, 4.06, 15.646], [0.49, 10.029, 15.078], [9.29, 6.03, 7.841], [9.034, 8.709, 6.132], [0.013, 8.662, 5.483], [8.076, 6.075, 6.76], [2.578, 8.879, 5.822], [1.52, 6.485, 5.733], [8.101, 0.973, 6.235], [6.673, 10.425, 20.171], [5.245, 3.03, 14.333], [9.084, 7.883, 11.453], [9.758, 6.676, 12.329], [3.565, 8.89, 8.252], [4.25, 2.17, 6.34], [6.335, 9.473, 12.574], [7.448, 5.768, 18.032], [7.083, 5.438, 23.626], [6.768, 1.852, 17.293], [4.371, 5.675, 23.726], [6.973, 7.751, 17.176], [1.711, 2.488, 18.127], [7.054, 9.744, 16.077], [8.898, 0.492, 18.662], [4.488, 1.772, 23.766], [8.395, 0.324, 23.768], [5.214, 1.536, 14.907], [5.641, 2.439, 19.729], [7.575, 1.975, 19.533], [8.68, 3.169, 18.174], [7.153, 7.366, 22.94], [1.589, 3.631, 22.157], [5.45, 7.388, 24.159], [0.169, 3.555, 23.746], [0.581, 9.538, 19.69], [2.439, 6.803, 20.636], [1.224, 7.486, 19.161], [5.221, 6.919, 16.625], [3.846, 5.232, 16.545], [8.429, 1.415, 21.344], [5.267, 7.252, 19.829], [9.746, 9.146, 23.561], [3.578, 9.462, 21.588], [4.01, 5.696, 19.858], [8.132, 7.984, 18.872], [5.396, 0.42, 16.57], [8.212, 8.124, 24.333], [8.498, 6.248, 21.795], [9.362, 5.175, 23.32], [5.878, 2.022, 22.333], [3.671, 8.243, 17.078], [2.902, 2.182, 22.684], [5.082, 5.462, 21.911], [2.94, 6.291, 18.18], [2.517, 5.088, 23.163], [3.166, 0.064, 23.925], [8.67, 9.079, 21.851], [6.573, 3.944, 22.178], [3.811, 3.246, 13.553], [7.642, 4.086, 20.487], [10.094, 7.506, 20.356], [10.445, 6.835, 23.806], [4.361, 9.002, 23.396], [7.037, 3.99, 17.144], [9.095, 9.39, 19.902], [4.819, 3.722, 24.24], [5.679, 0.083, 23.886], [8.206, 3.362, 23.224], [1.38, 0.498, 14.151], [10.482, 5.782, 18.718], [8.782, 6.005, 19.722], [0.674, 0.057, 16.597], [9.573, 1.867, 23.103], [3.687, 9.836, 15.999], [0.394, 0.418, 23.713], [4.636, 4.424, 18.292], [3.703, 2.549, 19.25], [7.015, 0.182, 22.26], [4.945, 9.155, 20.032], [2.815, 6.873, 15.575], [3.064, 7.416, 23.622], [1.875, 0.286, 22.192], [2.855, 1.065, 20.288], [1.481, 6.893, 22.414], [5.986, 8.836, 21.993], [0.546, 1.877, 21.641], [0.263, 5.164, 21.738], [1.023, 8.862, 22.529], [3.891, 1.348, 17.595], [1.292, 8.011, 17.186], [1.092, 6.164, 11.102], [9.416, -0.081, 14.711], [1.461, 0.39, 11.341], [5.45, 9.19, 17.943], [7.718, 9.04, 14.109], [2.927, 4.037, 20.493], [0.338, 4.106, 17.197], [2.438, 4.036, 16.062], [9.228, 9.255, 12.287], [8.04, 7.342, 15.527], [1.793, 0.301, 18.509], [10.264, 0.82, 12.521], [2.204, 1.888, 15.74], [0.258, 5.973, 15.625], [8.971, 1.242, 16.592], [3.083, 8.942, 18.906], [8.875, 5.69, 14.371], [10.562, 2.462, 15.752], [7.046, 5.961, 13.263]]}, "notes_on_the_results": {"known_limit": "Where our DFT code holds a lanthanide's 4f shell in the core, it uses pslibrary's PAW files with an added f projector. That projector was set by agreement with VASP, so a repeat in VASP isn't wholly independent. "}, "run_times": ["melt and quench of 2 cells with the learned potential PET-MAD, 64 runs (164 atoms): 2,102 to 5,793 s each on 4 vCPUs (AMD EPYC, Intel Xeon).", "r²SCAN relaxation in our DFT code, 128 runs (164 atoms): 162 to 1,256 s each on 16 vCPUs (AMD EPYC, Intel Xeon).", "HSE06 single point in our DFT code, 4 runs (164 atoms): 432 to 1,277 s each on 16 vCPUs (AMD EPYC, Intel Xeon)."]}